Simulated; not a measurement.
{"formula": "Ag6UF12", "space_group": "R-3", "property": "magnetic ground state among collinear orders", "method": {"name": "r²SCAN", "program": "dft", "known_error": "On compounds of Ce, Yb and the actinides in our tests, it told rightly whether a magnet has a net moment or is an antiferromagnet in 29 of 41, and gave moments to 30 of 43 that have no magnetic order. Its competing phases and elements may have used any of our builds. Put on one zero, their energies agreed within 0.13 meV per atom in nine of ten, but about one magnetic run in fifty ended in another state."}, "notes": ["The moments are spins alone, and a site's is that within a sphere whose radius is about 0.4 of its atom's shortest bond.", "A label such as F1 counts that element's sites, in the structure's order.", "The values with spin–orbit coupling rest on a further run, with no atom moved and the spins started along c. All the others leave it out. A small change in an actinide's spin doesn't show that the coupling matters little.", "A partly filled 5f shell has several states in r²SCAN, and a calculation can end in one that is up to 0.1 eV per atom above the lowest, with another gap and another ranking of the magnetic orders. In our tests against measurement, r²SCAN bound uranium's fluorides and chlorides too strongly, by 0.06 to 0.24 eV per atom, and most at its highest valences.", "The moments on uranium are the spins alone, without the orbital moment, which opposes the spin and is usually as large or larger. The real moments on uranium, and their order, may be quite different, or they may vanish.", "Without a U, r²SCAN can turn an insulating oxide or halide with moments into a metal.", "r²SCAN can give a metal moments that are too large, or that the real one lacks, and can choose the wrong order."], "caution": "Some of these results are doubtful; see the notes after them.", "structure": {"cell": {"a": 10.342, "c": 10.022}, "sites": [["Ag", "18f", 0.0255, 0.2386, 0.6338], ["U", "3a", 0, 0, 0], ["F", "18f", 0.0113, 0.2277, 0.3925], ["F", "18f", 0.0485, 0.1832, 0.88]], "relaxed_in": "r²SCAN", "starting_structure": "a calculated one from the Alexandria database"}, "values": {"magnetic_order": "ferromagnetic", "kind_of_order_is_decided_in_this_method": false, "net_moment_μB_per_formula_unit": 2.0, "magnetisation_T": 0.075, "site_moments_μB": {"Ag": 0.11, "U": 0.89, "F1": 0.05}, "spin_polarisation_at_fermi_level_percent": -93, "whole_band_gap_of_the_insulating_spin_eV": 1.4, "with_spin_orbit": {"sizes_of_spin_moments_μB": {"U": 0.82}, "net_spin_moment_μB_per_formula_unit": 1.9}, "without_it_on_the_same_k_points": {"sizes_of_spin_moments_μB": {"U": 0.89}, "net_spin_moment_μB_per_formula_unit": 2.0}, "list_of_orders": [{"order": "parallel spins", "energy_meV_per_magnetic_atom": 0}, {"order": "parallel spins on U", "energy_meV_per_magnetic_atom": 0.8}, {"order": "spins opposed in 1/3 of the U–U pairs at 6.84 Å", "energy_meV_per_magnetic_atom": 8.9}, {"order": "spins opposed in half of the U–U pairs at 6.84 Å", "energy_meV_per_magnetic_atom": 11.8}, {"order": "spins opposed in all of the U–U pairs at 6.84 Å", "energy_meV_per_magnetic_atom": 14.3}]}, "ground_state": {"method": "r²SCAN", "program": "dft", "energy_above_hull_meV_per_atom": 48}, "notes_on_the_results": {"notes": ["By their coarse meshes of k-points, the list's energies can be several meV off.", "The polarisation is averaged over about 0.1 eV, and is negative since it favours the minority spin.", "The magnetic order is undecided, since the lowest states are too close to rank with confidence. One of them has no net moment, and the values are for another.", "This is the lowest state found from 16 collinear starts. The list's distances and energies, per U, are from rougher runs with fewer k-points, on the structure relaxed from parallel spins. With the two compared states relaxed and with the full k-points, the best other state lies 6.6 meV per U higher. The list leaves out further states, from +25 up.", "The ground state's Fermi level lies about 0.2 eV below a gap of about 1.1 eV, with 1 hole between them for every 19 atoms. It is a half-metal, with its gap in the majority spin. The polarisation's average reaches an edge of that gap, so the polarisation isn't a half-metal's 100% in the other spin, and the crystal may only be near one. r²SCAN puts the filled 5f levels of uranium too high and the empty ones too low, which can close a gap, and then makes its magnetic order and spin polarisation unreliable."]}}